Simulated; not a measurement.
{"formula": "Sc6P2Te3S", "space_group": "C2/m", "property": "optical response and colour of a metal", "method": {"name": "r²SCAN", "program": "dft", "known_error": "In our tests on 21 metals, its reflectance near 633 nm missed the measured one by 4 percentage points in the median, but by 19 to 28 in copper, TiN and AuAl₂, and in an earlier test by 38 in VN."}, "notes": ["The spectrum is that of independent particles, without local fields or spin–orbit coupling. The free electrons' damping isn't calculated, but taken as 0.1 eV. The transitions between bands are smeared by 0.1 eV, and their lifetimes, which would smooth peaks and dips, are left out.", "A reflectance is a flat surface's at normal incidence, and the colour is that of its mirror reflection in daylight. They and ε are means over polarisations. The film is free-standing and has that mean ε, and the sunlight is AM1.5G. The sphere is far smaller than the wavelength, and a value for a range is a mean over photon energy. The dip is the lowest clear local minimum from 390 to 750 nm, and its place is only rough.", "The lowest plasmon is taken as the first energy at which ε₁ rises through zero with an ε₂ under 2, or under 5 if that zero is sharp. The strongest peak of energy loss can lie far higher. Over 8 eV ε₁ often grazes zero, so the plasmon can be many eV wide, and another zero could have counted. Its energy hasn't been tested against measurement."], "structure": {"cell": {"a": 17.365, "b": 3.895, "c": 8, "beta": 105.56}, "sites": [["Sc", "4i", 0.1585, 0, 0.6118], ["Sc", "4i", 0.177, 0, 0.0583], ["Sc", "4i", 0.4882, 0, 0.2732], ["P", "4i", 0.3334, 0, 0.1671], ["Te", "2a", 0, 0, 0], ["Te", "4i", 0.3346, 0, 0.6656], ["S", "2c", 0, 0, 0.5]], "relaxed_in": "r²SCAN", "starting_structure": "a calculated one from the Alexandria database"}, "values": {"unscreened_plasma_energy_of_free_electrons_eV": 3.16, "least_unscreened_plasma_energy_over_polarisations_eV": 1.95, "polarisation_of_plasmon_and_onset": "in the direction in which the crystal conducts best", "lowest_plasmon_eV": 17.46, "interband_onset_eV": null, "reflectance_percent": {"450 nm": 28, "550 nm": 31, "633 nm": 37, "650 nm": 38}, "permittivity_at_633_nm": {"ε1": 3.4, "ε2": 11}, "dip_in_reflectance": {"wavelength_nm": 470, "reflectance_percent": 28}, "interband_ε2": {"0.5 eV": 35, "0.75 eV": 9.7, "1 eV": 4.1, "1.25 eV": 5.0, "1.5 eV": 7.3, "2 eV": 10, "3 eV": 6.9, "5 eV": 8.7}, "colour_CIELAB": {"L*": 63, "a*": 6, "b*": 5, "C*": 7}, "sunlight_absorbed_by_an_opaque_piece_percent": 59, "daylight_through_a_10_nm_film_percent": 47, "width_of_hyperbolic_range_eV": 0.52, "absorption_of_a_small_sphere_in_water_um2_per_um3": {"400 to 700 nm": 15, "700 to 1350 nm": 11}, "mean_interband_ε2_from_800_to_2500_nm": 9.6}, "ground_state": {"method": "r²SCAN", "program": "dft", "energy_above_hull_meV_per_atom": 37, "magnetic_order": "none"}, "notes_on_the_results": {"notes": ["The free electrons' plasma energy is 3.16 eV (3.6 along b, 3.6 at 53° from a and 1.9 at 37° from c). The plasmon is given for light polarised in the direction in which the crystal conducts best. That polarisation's ε₁ first rises through zero at 1.40 eV, but with an ε₂ of 6.1 that is too damped to count as a plasmon. The lowest zero that is sharp, or has little loss, is the plasmon at 17.46 eV.", "Up to 8 eV, the mean ε₂ of the transitions between bands has local peaks of 13 at 1.8 eV and 11 at 4.0 eV. For light polarised in the direction in which the crystal conducts best, the ε₂ of the transitions between bands is already over 1 at 0.3 eV, the lowest energy that is looked at, so no onset is given. A clear window, in which it stays under 1 just above the plasmon, is looked for only where the plasmon lies under 5 eV.", "At 633 nm, by axis, ε is 2.6 + 7.2i at 51° from c, 2.8 + 7.3i along b and 4.8 + 19i at 36° from a. Depending on the polarisation, the reflectance runs from 31 to 49%, a contrast of 18 points.", "Between 0.5 and 5 eV, a small sphere of it in water absorbs with its most prominent peak at 1.21 eV, where its cross-section for each volume is 15 μm² per μm³ and ε is −3.5 + 5.7i for the polarisation that absorbs most. By 5 eV that cross-section has risen further, to 48. The sphere's plasmon needs ε₁ near −3.5 and a small ε₂.", "From 0.62 eV to 1.14 eV the crystal is hyperbolic: ε₁ is negative for one polarisation and positive for another, and in both larger in size than ε₂. The loss matters least at 0.88 eV, where ε is −21 + 8.7i along b and 12 + 2.8i at 34° from c. Its lower end is set by the positive ε₁, and just beyond it ε is 4.1 + 4.1i at 33° from c. Its upper end is set by the negative ε₁, and just beyond it ε is −5.4 + 5.6i at 49° from a."]}, "run_times": {"this_property": ["r²SCAN single point with independent-particle optics (12 atoms, 270 k-points, 170 bands, k·p interpolation between the k-points): 71 s on 16 vCPUs (AMD EPYC)."]}}